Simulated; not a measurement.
{"formula": "NaAg2PO4", "space_group": "I-42m", "property": "refractive index and optical absorption", "method": {"name": "r²SCAN by independent particles, moved to HSE06's gap, without excitons, local fields, phonons or spin–orbit coupling", "program": "dft", "known_error": "In our tests on 54 crystals with direct gaps over 1.2 eV, it missed the refractive index measured below the gap by 3% on average, while Abbe numbers were about a quarter too high, and absorption near the edge was often only half the measured."}, "notes": ["The onsets share the error of HSE06's gap. In our tests on 80 compounds of Cu or Ag, HSE06 missed the measured gap by 0.35 eV on average, and was usually too narrow.", "Coordinates of k are in the reciprocal axes of the conventional cell.", "The remaining notes are on the crystal's structure and ground state.", "r²SCAN puts Cu's and Ag's filled d levels too high, so such a compound's gap is typically 0.8 to 1.5 eV too narrow, and can close."], "caution": "Some of these results are doubtful; see the notes after them.", "structure": {"cell": {"a": 5.986, "c": 5.937}, "sites": [["Na", "2a", 0, 0, 0], ["Ag", "4d", 0, 0.5, 0.25], ["P", "2b", 0, 0, 0.5], ["O", "8i", 0.1489, 0.1489, 0.3475]], "relaxed_in": "r²SCAN", "starting_structure": "a calculated one from the Open Quantum Materials Database"}, "values": {"refractive_index_at_long_wavelengths": 1.82, "electronic_permittivity": 3.31, "refractive_index_at_589_nm": 1.85, "refractive_index_at_589_nm_by_polarisation": {"across c": 1.84, "along c": 1.87}, "birefringence_at_long_wavelengths": 0.03, "birefringence_at_589_nm": 0.029, "abbe_number": null, "onset_of_direct_absorption_at_1_per_μm_eV": 3.56, "onset_above_band_gap_eV": 1.67, "onset_of_direct_absorption_at_10_per_μm_eV": 5.19, "direct_absorption_at_589_nm_per_μm": 0, "efficiency_of_an_ideal_solar_cell_0.5_μm_thick_by_direct_absorption_percent": 0.7}, "ground_state": {"method": "r²SCAN", "program": "dft", "energy_above_hull_meV_per_atom": 32, "magnetic_order": "none"}, "notes_on_the_results": {"notes": ["Every transition is moved up by 1.22 eV, which makes the least direct gap 3.06 eV, as in HSE06. The band gap in HSE06 is 1.90 eV, and without phonons nothing is absorbed between the two.", "The transition across r²SCAN's least direct gap, at a point near k = (0, 0, 0.13), is forbidden or nearly so: its Kane energy 2|p|²/m is under 0.01 eV. The first transition at that point whose mean Kane energy is 1 eV or more lies 2.66 eV higher.", "Direct absorption that is under 1 per μm, but can still matter in a thick piece, begins at the least direct gap of 3.06 eV.", "Some polarisation reaches 1 per μm at 3.50 eV, and at 3.64 eV all of them do, a spread of 0.15 eV. By axis, it is first reached at 3.64 eV across c and 3.50 eV along c.", "Up to 10 eV, the mean ε₂, smoothed by 0.1 eV, has a peak of 3.9 at 7.4 eV.", "The mean index rises by 0.0275 from 656 to 486 nm, for an Abbe number of 31.1, which doesn't count, since with phonons the crystal would absorb some of that light across its indirect gap.", "Sunlight (AM1.5G) offers 17.0 mA/cm² above the band gap of 1.90 eV, of which a film 500 nm thick on a mirror, with no reflection at its front, absorbs 0.5 by direct transitions. With only the radiative loss of a perfect absorber with that gap, a film's efficiency would be 0.7%. With so indirect a gap a real film also absorbs with a phonon's help, as silicon does, and could be far more efficient."]}, "run_times": {"this_property": ["HSE06 single point with band energies (8 atoms, 6×6×6 k-mesh, bands at 1 k-point): 29 s on 16 vCPUs (Intel Xeon).", "r²SCAN single point with independent-particle optics (8 atoms, 7×7×7 k-mesh, 62 bands, k·p interpolation between the k-points): 59 s on 4 vCPUs (Intel Xeon).", "r²SCAN single point with independent-particle optics (8 atoms, 7×7×7 k-mesh, 1 k-point for the optics, 12 empty bands): 21 s on 4 vCPUs (Intel Xeon).", "Together these used 13 vCPU-minutes."]}}